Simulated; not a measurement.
{"formula": "ZnSnP2", "space_group": "P-4m2", "property": "piezoelectric response", "method": {"name": "r²SCAN, from the Berry phases and stresses of strained cells, the Born charges and the vibrations at Γ, at 0 K", "program": "dft", "known_error": "In our tests of r²SCAN on three crystals like wurtzite, d₃₃ was 2 to 20% from the measured one, and a soft crystal's coefficients, or those whose electrons' and atoms' parts largely cancel, can be much further off."}, "notes": ["The coefficients are the independent ones of one domain, in Voigt's notation, with x along a and y in the plane of a and b. e is for a held strain, and d for a free crystal.", "The values leave out spin–orbit coupling."], "caution": "Some of these results are doubtful; see the notes after them.", "values": {"largest_longitudinal_e_C_per_m2": 0.01, "largest_longitudinal_d_pC_per_N": 0.1, "largest_shear_d_pC_per_N": 0.4, "size_of_hydrostatic_d_pC_per_N": 0.0, "largest_longitudinal_g_mV_m_per_N": 1.0, "largest_thickness_coupling_k2_percent": 0.0, "largest_shear_thickness_coupling_k2_percent": 0.0, "largest_clamped_film_e31f_C_per_m2": 0.02, "largest_harvesting_figure_GPa": 0.0, "e_C_per_m2": {"e15": 0.02, "e31": -0.01}, "d_pC_per_N": {"d15": 0.4, "d31": -0.1}, "elastic_constants_GPa": {"C11": 143, "C12": 27.2, "C13": 54.8, "C33": 112, "C44": 56.8, "C66": 29.7}}, "structure": {"cell": {"a": 4.004, "c": 5.634}, "sites": [["Zn", "1a", 0, 0, 0], ["Sn", "1c", 0.5, 0.5, 0.5], ["P", "2g", 0, 0.5, 0.2269]], "relaxed_in": "r²SCAN", "starting_structure": "a calculated one from the Alexandria database"}, "ground_state": {"method": "r²SCAN", "program": "dft", "energy_above_hull_meV_per_atom": 0, "magnetic_order": "none"}, "notes_on_the_results": {"notes": ["The longitudinal e is largest in size along (x, y, z) = (0.82, 0.00, 0.58), at +0.01 C/m². Of that, +0.77 comes from the electrons with the atoms held, and −0.76 from the atoms' shifts.", "A plate's most nearly longitudinal thickness vibration has a coupling k² of under 0.1%, however the plate is cut. A shear thickness vibration's k² is under 0.1% in any cut.", "In a film that its substrate holds in the plane, the transverse coefficient e₃₁,f, which is the charge on its faces for a stretch in the plane, is up to 0.02 C/m² in size, with the film's normal along the lattice's [110]. The harvesting figure e₃₁,f²/ε is under 0.1 GPa.", "In size, the largest longitudinal d is 0.1 pC/N, along (x, y, z) = (0.82, 0.00, 0.58). The largest voltage coefficient g of a plate with electrodes on its faces, which is d over the free crystal's permittivity, both along its normal, is 1.0 mV m/N, along (x, y, z) = (0.82, 0.00, 0.58). The largest shear coefficient of any cut is 0.4 pC/N in size, with the field along a, and the shear in a plane that contains the field. The crystal isn't polar, so an equal pressure on all sides gives no polarisation.", "No total e here reaches 0.1 C/m², and two programs' values can differ by 0.02 C/m², so e and the figures that follow from it are rough.", "The remaining notes are on the crystal's structure and ground state.", "At its size, the gap in r²SCAN is typically 20 to 40% too narrow, by our tests, and can be under half the real one."]}, "run_times": {"this_property": ["r²SCAN DFPT Γ-point phonons, permittivity and Born charges with their ground state (4 atoms, 256 k-points, further k-points of its own for the field's response): 64 s on 4 vCPUs (AMD EPYC).", "r²SCAN single point with Berry-phase polarisation, 5 runs (4 atoms, 968 k-points): 23 to 49 s each on 4 vCPUs (AMD EPYC), summing to 3.3 min.", "Together these used 17 vCPU-minutes."]}}